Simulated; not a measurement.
{"formula": "V4Cr3Co", "space_group": "Pmmm", "property": "magnetocrystalline anisotropy and orbital moments", "method": {"name": "r²SCAN with spin–orbit coupling, in the projected form, by second variation, summed by tetrahedra", "program": "dft", "known_error": "On 20 ferromagnetic metals in our tests, given their measured structures and orders, it had the measured easy direction for 16 and the anisotropy constant within a factor of two for 10, but another order can reverse its sign. r²SCAN has no unique form for spins that can tilt. On 60 random magnets with small cells, in the DFT code but with smearing, older PAW data and coarser k-meshes, the spin–orbit part in its multicollinear form, which we trust less, differed from the projected form's by a median of 21%, and had the other sign for 6. In the projected form, second variation came within 10% of self-consistent runs for 56 of the 58 of those that had both."}, "notes": ["In the calculated order, spins are opposed in all of the Cr2–V2 pairs at 2.49 Å and in all of the Cr1–V3 pairs at 2.52 Å. An element's sites are numbered as they come in the structure. The real crystal's pattern can be another.", "The anisotropy is for 0 K, and includes the dipolar energy. We haven't tested the orbital moments against measurements.", "The remaining notes are on the crystal's structure and ground state.", "r²SCAN puts the magnetic metals Cr, Fe and Co too low in energy beside many of their compounds, so one that has been made can seem unstable, most of all where that element is among its competing phases.", "r²SCAN can give a metal moments that are too large, or that the real one lacks, and can choose the wrong order."], "caution": "Some of these results are doubtful; see the notes after them.", "structure": {"cell": {"a": 2.94, "b": 4.128, "c": 8.202}, "sites": [["V", "1a", 0, 0, 0], ["V", "1c", 0, 0, 0.5], ["V", "2r", 0, 0.5, 0.2497], ["Cr", "1f", 0.5, 0.5, 0], ["Cr", "2s", 0.5, 0, 0.2553], ["Co", "1h", 0.5, 0.5, 0.5]], "relaxed_in": "r²SCAN", "starting_structure": "a calculated one from the Alexandria database"}, "values": {"anisotropy_constant_MJ_per_m3": 0.0068, "anisotropy_energy_meV_per_magnetic_atom": 0.0005, "easy_axis": "a", "hard_axis": "b", "direction_is_clear_of_the_k_point_error": false, "spin_magnetisation_T": 0.14, "orbital_moments_μB": {"spins along a": {"V1": -0.018, "V2": -0.017, "V3": -0.016, "Cr1": -0.004, "Cr2": -0.004, "Co": 0.05}, "spins along c": {"V1": -0.017, "V2": -0.021, "V3": -0.017, "Cr1": -0.005, "Cr2": -0.003, "Co": 0.052}}}, "ground_state": {"method": "r²SCAN", "program": "dft", "energy_above_hull_meV_per_atom": 46, "magnetic_order": "ferrimagnetic", "kind_of_order_is_decided_in_this_method": false}, "notes_on_the_results": {"notes": ["Spin–orbit coupling is added to the collinear state by second variation. In r²SCAN the spin moments within atomic spheres are V1 −1.06, V2 −0.91, V3 −1.01, Cr1 1.43, Cr2 1.46, Co 1.37 μB. The magnetic atoms are taken to be those of V1, V2, V3, Cr1, Cr2 and Co.", "The easiest direction comes out as a. Spins along c cost 0.0005 meV per magnetic atom more, and along b, the hardest, 0.0058. The barrier between the first two is K = 0.0068 MJ/m³, to within about 0.0071 from the k-points and how they are summed. K is too near its error, so which direction is easier isn't settled.", "In meV per magnetic atom, the energy along c less that along a is made of +0.0003 from spin–orbit coupling in second variation with smearing, +0.0004 from removing the smearing and −0.0002 from the dipolar fields between the atoms (without a sample's shape). Half the change in each element's spin–orbit energy is V −0.0039, Cr +0.0006, Co +0.0034. That splits what two elements cause together equally between them, and would add up to the first part if second order were exact. The shares leave out what removing the smearing adds, so they are at best a rough guide to which element causes the anisotropy.", "Orbital moments are means over a site's atoms, projected on orthogonalised (Löwdin) atomic orbitals, in second variation, and positive where parallel to the atom's spin.", "The anisotropy field 2|K|/M would be 0.124 T and the hardness 0.67, but no field, magnetic hardness or energy product is given as a value, since K's sign isn't settled.", "The elements' parts nearly cancel, so second variation may be far off a self-consistent result.", "The dipolar part is summed over the spin density of the run without spin–orbit coupling. It leaves out each atom's field on itself, taking an atom to be all the points that lie nearest to it. With touching spheres as the atoms, it would be −0.0001 meV per magnetic atom, in place of −0.0002.", "In its projected form, r²SCAN sees the spin density only along the direction that is being tested, so a tilt of the spins away from that direction has no exchange field.", "The finest k-mesh has 3,888 points. The directions' energies are summed on it by tetrahedra, which have no smearing but converge more slowly with the k-mesh. The density, the spin and orbital moments and the elements' shares have a Gaussian smearing of 0.1 eV. The PAW data and the cutoff, of 561 eV, are the defaults of the DFT code.", "The remaining notes are on the crystal's structure and ground state.", "The magnetic order is undecided, since the lowest states are too close to rank with confidence."]}, "run_times": {"this_property": ["r²SCAN single point (8 atoms, 486 k-points, spin-polarised): 26 s on 4 vCPUs (Intel Xeon).", "NumPy and SciPy, dipolar sum over the spin density: 3 s on 4 vCPUs (Intel Xeon).", "r²SCAN single point with force-theorem magnetic anisotropy, continued from the converged state (8 atoms, 486 k-points, 3,888-point k-mesh for the non-self-consistent bands, spin-polarised): 3.6 min on 4 vCPUs (Intel Xeon).", "Together these used 17 vCPU-minutes."]}}